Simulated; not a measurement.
{"guest": "Sc", "face": "Mo(321)", "about": "Sc in place of Mo, from the face inwards. That bears on whether it gathers at the face of a growing film of Mo, or is buried in it. The face was cut from the crystal with a = 3.15 Å. It has narrow (110) terraces, between close-packed steps.", "method": "Plane-wave PAW DFT in VASP 6.6.1, with its usual datasets at 450 eV. rev-vdW-DF2 made the structures, from the proposals of the learned potential PET-MAD. RPBE, BEEF-vdW and r²SCAN+rVV10 are single points on those, with all lengths scaled to each one's own lattice. The face is an ideal one, in a small cell with no other defect, and energies are electronic unless they say otherwise. The slab is Mo39, 9.9 Å thick with its lowest 12 atoms held, in a cell of 0.56 nm² by 23.6 Å. Its k-mesh is 3×3 for structures and 4×5 shifted for energies, which are extrapolated from a Gaussian smearing of 0.2 eV, and have a dipole correction. The slab's runs have no spin, and each state was tested for a magnet from one start in rev-vdW-DF2. Against rev-vdW-DF2's, lengths are +0.9% in RPBE, +0.6% in BEEF-vdW, +0.0% in r²SCAN+rVV10. The guest is counted from solid Sc, and the atom that it replaces from solid Mo.", "search": "One Mo atom was replaced in each of 4 of its planes. At each site, PET-MAD relaxed 32 starts up to 1.5 Å off the site, and DFT the lowest one or two that stayed within 2.4 Å of it and left the other atoms on theirs. Any structure in which whole planes of the film had slid was set aside, even if lower, since these values are for the unfaulted film. The guest may be lower between the atoms, on top of the face, or where a neighbour has filled the site, none of which is sought here, and nor is any barrier.", "known_errors": ["Our check against measurements, mostly quoted ones, had only lone atoms in pure metals, with no halogen and only two on a lattice site. It added the interstitials' zero-point energies. For the deepest H's energy against the enthalpy of solution in the bulk, in 14 cases (H), rev-vdW-DF2 was off by a mean 0.11 eV (24% of their mean size), and by 21% in the changes between them, which met our mark. The first figure is 42% in RPBE, 52% in BEEF-vdW and 23% in r²SCAN+rVV10. For the face's state against the deepest, beside the enthalpy of segregation, in 15 cases (C, S, Si and H), rev-vdW-DF2 was off by a mean 0.29 eV (23% of their mean size), and by 56% in the changes between them, which missed our mark. The first figure is 25% in RPBE, 25% in BEEF-vdW and 30% in r²SCAN+rVV10. Those on a lattice site were off by 0.70 eV (50%) and 0.75 eV (79%), against measurements that we had marked beforehand as weak.", "In random samples, the differences between a case's states and tops moved by a mean 0.01 eV (1% of their mean size) and at most 0.10 eV, in 174 cases, with two more k-points each way in rev-vdW-DF2. Lone atoms' formation energies then moved by a mean 0.01 eV (1% of their mean size) and at most 0.14 eV, in 171 cases. The Bader charges' grid wasn't tested.", "Our DFT code, a second code with its own datasets, differed on the energies between states and tops by a mean 0.02 eV (1% of their mean size) and at most 0.14 eV, in 122 cases, and in r²SCAN+rVV10 by a mean 0.02 eV (1% of their mean size) and at most 0.15 eV, in 122 cases. It didn't repeat the formation energies.", "On lattice sites, a larger slab moved those differences in rev-vdW-DF2 by a mean 0.11 eV (13% of their mean size) and at most 0.53 eV, in 18 cases, and the formation energies by a mean 0.09 eV (5% of their mean size) and at most 0.59 eV, in 20 cases.", "Between the atoms, a larger slab moved those differences in rev-vdW-DF2 by a mean 0.08 eV (4% of their mean size) and at most 0.37 eV, in 9 cases, and the formation energies by a mean 0.05 eV (4% of their mean size) and at most 0.20 eV, in 9 cases.", "With three times the starts, on the same potential, 1 of 119 states and 1 of 15 tops were new or over 0.05 eV lower."], "sites": [{"site_under_the_outermost_atoms_Å": 0.0, "the_guest_lies": "in the site", "formation_energy_eV": {"rev-vdW-DF2": -1.36, "RPBE": -1.13, "BEEF-vdW": -1.25, "r²SCAN+rVV10": -1.35, "range": "0.23 eV, 18% of their mean size", "signs": "agree"}, "energy_over_that_at_4.0_Å_eV": {"rev-vdW-DF2": -1.18, "RPBE": -1.11, "BEEF-vdW": -1.11, "r²SCAN+rVV10": -1.28, "range": "0.17 eV, 15% of their mean size", "signs": "agree"}, "in_rev-vdW-DF2": {"move_off_the_site_Å": 0.38, "height_over_the_clean_face's_outermost_atoms_Å": 0.37, "nearest_neighbours_Å": {"Mo": [2.81, 2.84, 2.87, 2.89, 2.95, 3.14, 3.24, 3.29]}, "bader_charge_e": 1.08, "largest_move_of_a_film_atom_Å": 0.1, "it_and_its_neighbours_Å": "Sc 0.00 0.00 0.37; Mo -2.79 -0.09 -0.01; Mo 0.99 1.91 -1.49; Mo 2.84 -0.13 -0.03; Mo -0.84 -0.57 -2.34; Mo 0.95 -2.56 -0.74; Mo -1.76 1.84 -1.47; Mo -1.79 -2.47 -0.73; Mo 1.86 -0.55 -2.29"}}, {"site_under_the_outermost_atoms_Å": 0.7, "the_guest_lies": "in the site", "formation_energy_eV": {"rev-vdW-DF2": -1.15, "RPBE": -0.97, "BEEF-vdW": -1.08, "r²SCAN+rVV10": -1.13, "range": "0.18 eV, 17% of their mean size", "signs": "agree"}, "energy_over_that_at_4.0_Å_eV": {"rev-vdW-DF2": -0.97, "RPBE": -0.95, "BEEF-vdW": -0.93, "r²SCAN+rVV10": -1.06, "range": "0.13 eV, 13% of their mean size", "signs": "agree"}, "in_rev-vdW-DF2": {"move_off_the_site_Å": 0.4, "height_over_the_clean_face's_outermost_atoms_Å": -0.35, "nearest_neighbours_Å": {"Mo": [2.81, 2.84, 2.84, 2.85, 2.96, 3.0, 3.12, 3.14, 3.3, 3.36]}, "bader_charge_e": 1.2, "largest_move_of_a_film_atom_Å": 0.18, "it_and_its_neighbours_Å": "Sc 0.00 0.00 -0.35; Mo 0.97 -2.36 -1.53; Mo -2.81 0.12 -0.76; Mo 2.81 0.11 -0.74; Mo -0.90 2.68 0.02; Mo -0.85 -0.39 -3.16; Mo 0.97 2.05 -2.31; Mo -1.80 -2.29 -1.49; Mo 1.84 2.52 -0.02; Mo -1.72 2.04 -2.30; Mo 1.86 -0.36 -3.13"}}, {"site_under_the_outermost_atoms_Å": 2.3, "the_guest_lies": "in the site", "formation_energy_eV": {"rev-vdW-DF2": -0.18, "RPBE": 0.0, "BEEF-vdW": -0.15, "r²SCAN+rVV10": -0.07, "range": "0.18 eV, of values near zero", "signs": "too near zero to tell"}, "energy_over_that_at_4.0_Å_eV": {"rev-vdW-DF2": 0.0, "RPBE": 0.02, "BEEF-vdW": -0.01, "r²SCAN+rVV10": 0.0, "range": "0.03 eV, of values near zero", "signs": "too near zero to tell"}, "in_rev-vdW-DF2": {"move_off_the_site_Å": 0.02, "height_over_the_clean_face's_outermost_atoms_Å": -2.32, "nearest_neighbours_Å": {"Mo": [2.69, 2.76, 2.77, 2.77, 2.77, 2.77, 2.78, 2.78, 3.0, 3.07, 3.11, 3.14, 3.15, 3.15]}, "bader_charge_e": 1.2, "largest_move_of_a_film_atom_Å": 0.22, "it_and_its_neighbours_Å": "Sc 0.00 0.00 -2.32; Mo 1.05 0.46 0.11; Mo -0.96 2.43 -1.42; Mo 0.93 1.97 -4.03; Mo 0.93 -2.47 -3.16; Mo -2.77 -0.01 -2.32; Mo 2.77 -0.02 -2.33; Mo -1.02 -2.01 -0.70; Mo -0.94 -0.51 -4.89; Mo -1.88 0.43 -0.02; Mo 1.74 -1.96 -0.73; Mo 1.80 2.37 -1.42; Mo -1.81 -2.44 -3.13; Mo -1.83 1.95 -3.99; Mo 1.81 -0.50 -4.85"}}, {"site_under_the_outermost_atoms_Å": 4.0, "the_guest_lies": "in the site", "formation_energy_eV": {"rev-vdW-DF2": -0.18, "RPBE": -0.02, "BEEF-vdW": -0.14, "r²SCAN+rVV10": -0.07, "range": "0.16 eV, 156% of their mean size", "signs": "too near zero to tell"}, "in_rev-vdW-DF2": {"move_off_the_site_Å": 0.01, "height_over_the_clean_face's_outermost_atoms_Å": -4.0, "nearest_neighbours_Å": {"Mo": [2.76, 2.76, 2.77, 2.77, 2.78, 2.78, 2.81, 2.82, 3.15, 3.15, 3.16, 3.17, 3.17, 3.17]}, "bader_charge_e": 1.2, "largest_move_of_a_film_atom_Å": 0.09, "it_and_its_neighbours_Å": "Sc 0.00 0.00 -4.00; Mo 0.90 1.96 -5.71; Mo -0.91 2.46 -3.12; Mo -0.91 -1.97 -2.28; Mo 0.91 -2.47 -4.87; Mo -2.78 0.01 -3.99; Mo 2.78 0.00 -3.98; Mo -0.96 -0.50 -6.59; Mo 0.91 0.50 -1.38; Mo 1.83 2.42 -3.14; Mo -1.83 -2.42 -4.84; Mo -1.85 1.93 -5.68; Mo 1.78 -0.49 -6.56; Mo 1.83 -1.95 -2.31; Mo -1.82 0.49 -1.44"}}], "run_times": ["rev-vdW-DF2 single points on a crystal at several volumes in VASP, 2 runs (1 to 2 atoms): 353 to 442 s each on 16 vCPUs (AMD EPYC).", "RPBE single points on a crystal at several volumes in VASP, 2 runs (1 to 2 atoms): 25 to 56 s each on 16 vCPUs (AMD EPYC).", "BEEF-vdW single points on a crystal at several volumes in VASP, 2 runs (1 to 2 atoms): 420 to 589 s each on 16 vCPUs (AMD EPYC).", "r²SCAN+rVV10 single points on a crystal at several volumes in VASP, 2 runs (1 to 2 atoms): 94 to 231 s each on 16 vCPUs (AMD EPYC).", "a search with the learned potential PET-MAD, 5 runs (39 atoms): 31 to 48 s each on 16 vCPUs (AMD EPYC).", "rev-vdW-DF2 relaxation of a slab in VASP, with the learned potential PET-MAD choosing the steps, 6 runs (39 atoms): 684 to 1,144 s each on 16 vCPUs (AMD EPYC, Intel Xeon).", "rev-vdW-DF2 single point on a slab in VASP, with Bader's charges by critic2, 5 runs (39 atoms): 482 to 665 s each on 16 vCPUs (Intel Xeon).", "RPBE, BEEF-vdW and r²SCAN+rVV10 single points on a slab in VASP, 5 runs (39 atoms): 1,548 to 3,189 s each on 16 vCPUs (AMD EPYC, Intel Xeon).", "rev-vdW-DF2 test for spin in VASP, 5 runs (39 atoms): 1,000 to 1,531 s each on 16 vCPUs (AMD EPYC, Intel Xeon)."]}